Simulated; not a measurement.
{"formula": "HfZrO4", "space_group": "P2_1/c", "property": "Seebeck coefficient against doping and temperature", "of": {"carriers": "electrons"}, "method": {"name": "Boltzmann equation at a constant relaxation time, on HSE06's bands with spin–orbit coupling, as our own script fitted them to its levels and r²SCAN's", "program": "The DFT code and BoltzTraP2 26.3.1", "known_error": "In our only tests with gaps over 1 eV in r²SCAN, on three oxides and TiCoSb, whose gaps reach 2.2 eV, it fell short of all 14 measured coefficients, typically by a third."}, "notes": ["BoltzTraP2 interpolated the bands from 308 k-points that symmetry leaves distinct, and misses further points near the edges by about 1 meV.", "Each mass is that of one parabolic band with as many electrons and the same conductivity or Seebeck coefficient.", "The values without an axis are for grains of all orientations side by side. In so low a symmetry the axes are the conductivity's principal ones, which are found anew at each doping and temperature.", "While one sign of carrier conducts, the coefficient depends on how the relaxation time changes with energy, and not on its length. The second set of values has scattering in proportion to the density of states, which in doped crystals missed measurements by more, nearly always falling short, and sometimes had the wrong sign.", "Doping only moves the Fermi level in the static crystal's bands, which is crude at 10²¹ per cm³. Phonon drag and polarons are left out, and whether the crystal can be so doped or so heated isn't calculated.", "The remaining notes are on the crystal's structure and ground state.", "The gap in r²SCAN is typically 20 to 30% too narrow, by our tests."], "caution": "Some of these results are doubtful; see the notes after them.", "values": {"net_doping_per_cm3": [1e+18, 1e+19, 1e+20, 1e+21], "seebeck_coefficient_microvolt_per_K": {"300 K": [-578, -384, -215, -108], "600 K": [-739, -542, -350, -186], "900 K": [-814, -616, -420, -235]}, "seebeck_coefficient_with_scattering_by_density_of_states_microvolt_per_K": {"300 K": [-443, -251, -99, -33], "600 K": [-595, -398, -213, -87], "900 K": [-690, -492, -299, -140]}, "seebeck_coefficient_by_axis_microvolt_per_K": {"best conducting": {"300 K": [-586, -392, -222, -111], "600 K": [-745, -547, -355, -188], "900 K": [-818, -620, -423, -237]}, "second": {"300 K": [-568, -375, -209, -108], "600 K": [-736, -538, -347, -186], "900 K": [-812, -614, -418, -234]}, "third": {"300 K": [-578, -384, -212, -102], "600 K": [-734, -536, -344, -182], "900 K": [-810, -612, -416, -232]}}, "conductivity_over_relaxation_time_1e18_per_ohm_m_s": {"300 K": [0.029, 0.28, 2.7, 23], "600 K": [0.024, 0.24, 2.4, 22], "900 K": [0.022, 0.22, 2.1, 21]}, "conductivity_over_relaxation_time_by_axis_1e18_per_ohm_m_s": {"best conducting": {"300 K": [0.033, 0.33, 3.2, 30], "600 K": [0.03, 0.3, 3.0, 28], "900 K": [0.027, 0.27, 2.7, 26]}, "second": {"300 K": [0.027, 0.27, 2.5, 20], "600 K": [0.021, 0.21, 2.1, 19], "900 K": [0.019, 0.19, 1.9, 18]}, "third": {"300 K": [0.026, 0.26, 2.4, 20], "600 K": [0.021, 0.21, 2.1, 19], "900 K": [0.018, 0.18, 1.8, 17]}}, "fermi_level_above_the_conduction_band_bottom_eV": {"300 K": [-0.09, -0.03, 0.04, 0.15], "600 K": [-0.27, -0.15, -0.03, 0.12], "900 K": [-0.49, -0.31, -0.13, 0.07]}, "conductivity_mass_in_electron_masses": {"300 K": [0.98, 0.99, 1.0, 1.2], "600 K": [1.2, 1.2, 1.2, 1.3], "900 K": [1.3, 1.3, 1.3, 1.4]}, "seebeck_mass_in_electron_masses": {"300 K": [1.9, 2.0, 2.4, 3.9], "600 K": [3.4, 3.4, 3.5, 4.2], "900 K": [4.0, 4.0, 4.0, 4.3]}, "highest_power_factor_over_relaxation_time_1e10_W_per_m_K2_s": {"300 K": 27, "600 K": 76, "900 K": 110}, "doping_at_that_power_factor_per_cm3": {"300 K": 1e+21, "600 K": 1e+21, "900 K": 1e+21}, "seebeck_coefficient_at_that_power_factor_microvolt_per_K": {"300 K": -108, "600 K": -186, "900 K": -235}, "gap_of_these_bands_eV": 5.36}, "structure": {"cell": {"a": 5.834, "b": 4.853, "c": 5.833, "beta": 112.55}, "sites": [["Hf", "2a", 0, 0, 0], ["Zr", "2d", 0.5, 0, 0.5], ["O", "4e", 0.151, 0.1963, 0.3452], ["O", "4e", 0.3456, 0.6929, 0.6507]], "relaxed_in": "r²SCAN", "starting_structure": "a calculated one from the Materials Project"}, "ground_state": {"method": "r²SCAN", "program": "dft", "energy_above_hull_meV_per_atom": 52, "magnetic_order": "none"}, "notes_on_the_results": {"notes": ["The bands are r²SCAN's, corrected by a fit to HSE06's own levels at 41 k-points. Near the edges the fit misses a point that is left out of it by about 5 meV, on average.", "The bands have a gap of 5.36 eV, against a gap of 4.26 eV in r²SCAN with spin–orbit coupling.", "Within 0.3 eV of their bottom, the conduction bands have minima at Γ (one valley), at Γ (one valley, 0.03 eV higher), at the zone-boundary point k = (0.5, 0.5, −0.5) (one valley, 0.04 eV higher), at the zone-boundary point k = (0.5, 0.5, −0.5) (one valley, 0.07 eV higher) and further off at other points. Here k is in the reciprocal axes of the conventional cell. Valleys with a barrier of under 15 meV between them count as one.", "The highest power factor is sought among the dopings of 10¹⁷ to 10²¹ per cm³ that give the coefficient the carriers' own sign, and leave the Fermi level within 0.5 eV of the gap. At 300, 600 and 900 K it is still rising at one of those limits.", "The remaining notes are on the crystal's structure and ground state.", "Another structure of this formula, one from the Materials Project in space group I4_1md, lies 14 meV per atom below the crystal."]}, "run_times": {"this_property": ["r²SCAN+SOC single point with band energies, 6 runs (12 atoms, 64 k-points): from 10 s (bands at 10 k-points) to 27 s (bands at 113 k-points) on 16 vCPUs (AMD EPYC), summing to 1.8 min.", "Gaussian-process model of a hybrid's correction to the bands, 3 runs: 2 to 3 s each on 4 vCPUs (AMD EPYC), summing to 7 s.", "HSE06+SOC single point with band energies, 2 runs (12 atoms, 24 k-points, light settings): 67 s (bands at 12 k-points) and 72 s (bands at 18 k-points) on 16 vCPUs (AMD EPYC).", "BoltzTraP2, band interpolation and Boltzmann transport (12 atoms, 11 bands, 308 irreducible k-points): 10 s on 4 vCPUs (AMD EPYC).", "BoltzTraP2, band interpolation and search for valleys (12 atoms, 11 bands, 308 irreducible k-points): 5 s on 4 vCPUs (AMD EPYC).", "Together these used 68 vCPU-minutes."]}}